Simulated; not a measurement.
{"formula": "KLiBaBr4", "space_group": "P2_1/m", "property": "spin–orbit splittings at the band edges", "method": {"name": "r²SCAN with spin–orbit coupling", "program": "dft", "known_error": "In our tests on 11 semiconductors with no atom heavier than tellurium, r²SCAN's split-off energies were typically 5% under the measured ones (in Carrier and Wei, arXiv:cond-mat/0403409), while its gaps are usually too narrow, and its spin splittings have had only one test against measurement (Sakano et al., arXiv:1205.3005)."}, "notes": ["The bands, and so the gap, were made self-consistent with spin–orbit coupling, with no atom moved.", "The crystal has an inversion, which with time reversal keeps every level twofold, so no band's spins are split.", "The remaining notes are on the crystal's structure and ground state.", "The gap of a halide in r²SCAN+rVV10 is typically 25 to 35% too narrow, by our tests."], "structure": {"cell": {"a": 7.007, "b": 7.226, "c": 9.193, "beta": 109.67}, "sites": [["K", "2e", 0.1997, 0.25, 0.0455], ["Li", "2e", 0.7607, 0.25, 0.1928], ["Ba", "2e", 0.2657, 0.25, 0.5717], ["Br", "2e", 0.573, 0.25, 0.3783], ["Br", "2e", 0.591, 0.25, 0.9127], ["Br", "4f", -0.009, 0.4965, 0.7266]], "relaxed_in": "r²SCAN+rVV10", "starting_structure": "a calculated one from the Alexandria database"}, "values": {"r²SCAN_gap_without_the_coupling_eV": 4.85, "r²SCAN_gap_with_the_coupling_eV": 4.77, "valence_top_at": "Γ", "conduction_bottom_at": "Γ", "valence_spin_splitting_meV": 0, "valence_spin_splitting_coefficient_α_eV_Å": 0, "conduction_spin_splitting_meV": 0, "conduction_spin_splitting_coefficient_α_eV_Å": 0}, "ground_state": {"method": "r²SCAN+rVV10", "program": "dft", "energy_above_hull_meV_per_atom": 38, "magnetic_order": "none"}, "notes_on_the_results": {"notes": ["Without the coupling, neither edge is a threefold level that lies clear of the other bands, so no split-off energy is given."]}, "run_times": {"this_property": ["r²SCAN single point (14 atoms, 24 k-points): 10 s on 4 vCPUs (Intel Xeon).", "r²SCAN single point (14 atoms, 100 k-points): 8 s on 16 vCPUs (Intel Xeon).", "r²SCAN single point with band energies (14 atoms, 24 k-points, bands at 75 k-points): 11 s on 16 vCPUs (Intel Xeon).", "r²SCAN single point with band energies (14 atoms, 24 k-points, bands at 21 k-points): 22 s on 4 vCPUs (Intel Xeon).", "r²SCAN+SOC single point with band energies (14 atoms, 24 k-points, with a search for the band edges over many further k-points): 22 s on 16 vCPUs (Intel Xeon).", "Together these used 13 vCPU-minutes."]}}